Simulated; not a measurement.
{"material": "amorphous Ni₅₀Zr₅₀", "nominal_atomic_percent": {"Ni": 50.0, "Zr": 50.0}, "how_its_cells_were_made": "The learned potential PET-MAD-S 1.6 cooled 6 melts of about 100 atoms (starting temperature 1800 to 2100 K) at 14 to 16 K/ps, with its pressure corrected to DFT's, to 45% of their starting temperature, and then to 300 K in a few ps. VASP, in r²SCAN at one k-point, without spin, then relaxed each glass's atoms and volume at 0 K. So fast a quench leaves more disorder than a real glass has, and the composition may really crystallise or unmix.", "cell": "Number 2 of 6. One cell's values scatter about the glass's.", "atoms_in_the_cell": {"Ni": 50, "Zr": 50}, "structure": {"method": "A learned potential's quench, relaxed in r²SCAN by VASP.", "cubic_cell_side_angstrom": 11.835, "positions_angstrom": {"Ni": [[8.16, 11.27, 11.51], [4.53, 1.0, 7.91], [10.69, 9.39, 1.5], [7.15, 5.4, 2.14], [5.59, 9.68, 2.7], [2.12, 10.03, 9.53], [9.34, 8.79, 7.02], [0.73, 4.91, 6.21], [2.67, 0.21, 4.87], [8.1, 7.0, 6.16], [9.78, 3.49, 0.52], [2.46, 1.98, 8.8], [8.07, 9.52, 1.68], [10.28, 10.09, 11.02], [10.92, 5.08, 10.51], [11.33, 0.01, 7.87], [6.83, 3.59, 5.67], [11.14, 5.91, 4.35], [2.05, 9.57, 4.99], [7.04, 11.37, 4.64], [5.43, 7.63, 5.85], [2.75, 1.9, 11.55], [9.65, 1.98, 7.07], [8.65, 10.13, 9.08], [3.7, 8.89, 1.22], [4.89, 0.07, 3.38], [1.52, 0.29, 0.95], [4.49, 5.45, 2.62], [11.03, 2.5, 10.74], [1.39, 7.09, 5.37], [4.34, 3.88, 4.6], [6.05, 9.97, 0.32], [6.35, 11.45, 7.14], [8.64, 2.03, 2.02], [5.16, 1.91, 0.61], [1.81, 7.69, 10.09], [4.72, 7.49, 8.2], [6.3, 6.86, 10.2], [11.15, 3.25, 5.16], [2.33, 4.27, 8.15], [10.61, 1.37, 3.17], [6.72, 4.41, 9.9], [4.71, 3.56, 7.25], [5.7, 4.87, 0.15], [10.92, 6.92, 6.58], [3.52, 0.07, 9.94], [3.17, 10.32, 2.98], [4.39, 10.3, 8.24], [9.85, 8.01, 4.71], [0.99, 2.08, 3.87]], "Zr": [[6.45, 5.73, 4.47], [1.26, 9.67, 0.2], [7.96, 8.66, 11.06], [0.85, 11.24, 3.09], [9.14, 3.86, 9.32], [3.24, 1.86, 2.9], [0.44, 2.61, 1.39], [3.66, 7.7, 3.76], [10.38, 0.17, 0.86], [7.03, 0.05, 2.0], [0.84, 0.56, 10.3], [6.51, 5.54, 7.69], [11.52, 5.5, 1.34], [2.5, 8.45, 7.45], [9.1, 7.27, 2.43], [8.36, 5.57, 11.77], [8.84, 11.19, 6.65], [9.38, 4.7, 6.3], [1.7, 4.82, 3.65], [11.47, 0.72, 5.53], [3.91, 5.71, 9.71], [11.61, 9.43, 5.87], [11.39, 9.47, 8.92], [10.99, 7.49, 11.38], [7.27, 8.87, 4.47], [5.24, 1.49, 5.48], [4.7, 2.71, 9.91], [6.23, 3.1, 2.6], [6.18, 11.56, 9.89], [3.47, 5.72, 6.32], [5.8, 7.37, 1.22], [4.03, 11.49, 0.61], [4.32, 8.85, 10.42], [2.41, 2.67, 6.02], [1.41, 4.02, 10.58], [8.45, 1.75, 4.7], [9.26, 6.94, 8.81], [9.71, 10.57, 3.6], [4.54, 10.2, 5.52], [11.81, 2.84, 8.01], [9.58, 0.7, 9.59], [6.75, 8.88, 7.83], [0.48, 6.15, 8.51], [7.14, 2.14, 7.91], [9.51, 4.2, 3.14], [7.51, 2.31, 11.42], [3.5, 3.98, 0.88], [2.1, 11.55, 7.4], [2.49, 6.72, 0.63], [0.46, 8.0, 3.04]]}}, "density": {"method": "The volume that VASP's r²SCAN gave after the learned potential's quench.", "known_error": "Against 31 measured amorphous metals it was 3% high on average, and its root-mean-square error in a change was 9%.", "g_per_cm3": 7.51}, "resistivity": {"method": "Calculated by the Kubo–Greenwood formula, in r²SCAN without spin, by our plane-wave PAW DFT code, at 500 eV on a shifted 3×3×3 mesh. The formula's delta function is broadened to a half-width of 0.1 eV at 1/e of its height. The conductivity is averaged over the axes. The structure is VASP's relaxed one, with no thermal motion, so the temperature enters only by the Fermi function. Spin–orbit coupling, localisation beyond the cell, and a real sample's impurities, voids and surfaces are left out.", "known_error": "It narrowly missed our bar on 93 measured amorphous metals with under 40% of Mn, Fe and Co. It was about 10% low on average, and the root-mean-square error of the logarithm was 26% (32% among films), against 53% for one constant. By a split made afterwards, the 71 that are based on transition metals give 21% against 28%, with 83% of clearly different pairs in the right order, where our bar is 85%. All ten that measure over 300 µΩ cm came out at 0.4 to 0.7 of that. Only one of the 93 held nitrogen, and none was a boride or phosphide of an early transition metal.", "at_300_k_microohm_cm": 165.0, "at_other_broadenings_microohm_cm": {"0.05 eV": 159.0, "0.2 eV": 164.0, "0.4 eV": 159.0}, "notes_on_the_results": {"cautions": ["Among the checked alloys that were calculated at 100 to 200 µΩ cm, one constant did as well as this method (22%), so a small difference from another such alloy may not be real."]}}, "density_of_states": {"method": "Our sums over the same levels, in r²SCAN without spin, by our plane-wave PAW DFT code, each broadened by exp(−x²/s²) with s = 0.15 eV, and counting both spins.", "known_error": "It wasn't checked against measurements. A measured Sommerfeld coefficient is larger than the bare one, by the electrons' coupling to vibrations and spins.", "at_the_fermi_level_per_ev_and_atom": 0.87}, "run_times": ["r²SCAN ground state and Kubo–Greenwood sums in our DFT code (100 atoms): 368 s on 16 vCPUs (AMD EPYC)."]}